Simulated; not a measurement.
{"formula": "C34H30O8", "space_group": "P-1", "property": "Bader charges", "method": {"name": "r²SCAN+rVV10, with Bader's analysis of the density", "program": "our DFT code", "known_error": "In our tests on over 100 crystals, our DFT code's and VASP's mean charges of an element differed by 0.01 e in the median, and by about 0.3 e at most, in perchlorates, where our DFT code's match a calculation with all the electrons."}, "notes": ["Sites are numbered by element in the order of the structure's list, and are given only where an element's atoms differ by 0.05 e or more.", "A Bader charge is not an oxidation state: in a salt it's usually smaller, and in an alloy it also counts how the atoms share the space.", "Our own script averages the atoms' charges, and gives any maximum of the density on a bond between two like atoms of a non-metal or metalloid to those atoms.", "The remaining notes are on the crystal's structure and ground state.", "In a crystal of molecules, the gap in r²SCAN+rVV10 was typically 35 to 45% narrower than by G₀W₀ in our tests."], "structure": {"cell": {"a": 8.979, "b": 9.502, "c": 9.79, "alpha": 69.82, "beta": 66.05, "gamma": 65.86}, "sites": [["C", "2i", 0.0088, 0.4289, 0.3466], ["C", "2i", 0.0185, 0.0372, 0.6481], ["C", "2i", 0.0953, 0.0456, 0.7551], ["C", "2i", 0.1387, 0.2518, -0.0045], ["C", "2i", 0.1429, 0.5571, 0.608], ["C", "2i", 0.1843, 0.4168, 0.2929], ["C", "2i", 0.2348, 0.5531, 0.2267], ["C", "2i", 0.3111, 0.2697, 0.3054], ["C", "2i", 0.3276, 0.1943, 0.9764], ["C", "2i", 0.3215, 0.5306, 0.5547], ["C", "2i", 0.3916, 0.6556, 0.4843], ["C", "2i", 0.3904, 0.9011, 0.7302], ["C", "2i", 0.4068, 0.5426, 0.1771], ["C", "2i", 0.4329, 0.3745, 0.5697], ["C", "2i", 0.4506, 0.6924, 0.1127], ["C", "2i", 0.4677, 0.6045, 0.8101], ["C", "2i", 0.4834, 0.2594, 0.253], ["H", "2i", 0.0006, 0.0581, 0.8673], ["H", "2i", 0.0317, 0.0624, 0.3055], ["H", "2i", 0.0863, 0.8544, 0.3684], ["H", "2i", 0.0643, 0.3197, 0.0851], ["H", "2i", 0.0947, 0.1503, 0.0268], ["H", "2i", 0.1139, 0.3263, 0.8888], ["H", "2i", 0.1149, 0.0235, 0.537], ["H", "2i", 0.1506, 0.1417, 0.7095], ["H", "2i", 0.1396, 0.6683, 0.2147], ["H", "2i", 0.2767, 0.1622, 0.3558], ["H", "2i", 0.3075, 0.7765, 0.4729], ["H", "2i", 0.3568, 0.1242, 0.0825], ["H", "2i", 0.3339, 0.6127, 0.8489], ["H", "2i", 0.4028, 0.1236, 0.8894], ["H", "2i", 0.3809, 0.2771, 0.6222], ["O", "2i", 0.2293, 0.8976, 0.7795], ["O", "2i", 0.3451, 0.8228, 0.0995], ["O", "2i", 0.3814, 0.3335, 0.927], ["O", "2i", 0.431, 0.0208, 0.6766]], "relaxed_in": "r²SCAN+rVV10", "starting_structure": "a measured one from the Crystallography Open Database"}, "values": {"mean_charges_e": {"C": 0.23, "H": 0.06, "O": -1.19}, "charges_of_unlike_sites_e": {"C1": -0.19, "C2": 0.0, "C3": 0.42, "C4": -0.01, "C5": -0.2, "C6": 0.11, "C7": 0.0, "C8": -0.01, "C9": 0.43, "C10": 0.09, "C11": -0.02, "C12": 1.65, "C13": 0.0, "C14": -0.01, "C15": 1.65, "C16": -0.01, "C17": 0.0, "H1": 0.05, "H2": 0.02, "H3": 0.04, "H4": 0.03, "H5": 0.02, "H6": 0.02, "H7": 0.0, "H8": 0.07, "H9": 0.09, "H10": 0.09, "H11": 0.06, "H12": 0.05, "H13": 0.12, "H14": 0.07, "H15": 0.11, "O1": -1.15, "O2": -1.23, "O3": -1.15, "O4": -1.23}, "mean_basin_volumes_Å3": {"C": 9.7, "H": 6.7, "O": 16.3}}, "ground_state": {"method": "r²SCAN+rVV10", "program": "our DFT code", "energy_above_hull_meV_per_atom": 224, "magnetic_order": "none"}, "notes_on_the_results": {"notes": ["The basins leave out 3% of the cell, where the density is under 0.001 electrons per bohr³."]}, "run_times": {"this_property": ["Our DFT code, r²SCAN+rVV10 single point with Bader charges (72 atoms, 80 k-points): 76 s on 16 vCPUs (Intel Xeon)."]}}